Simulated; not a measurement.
{"formula": "Li4Mn(BO3)2", "space_group": "Pnnm", "property": "band gap", "method": {"name": "HSE06, without phonons or spin–orbit coupling", "program": "dft"}, "notes": ["Excitations within a partly filled d shell can absorb light far below this gap.", "Coordinates of k are in the reciprocal axes of the conventional cell.", "The remaining notes are on the crystal's structure and ground state.", "r²SCAN+U can choose the wrong magnetic order, or give one to a crystal that really has none."], "structure": {"cell": {"a": 7.866, "b": 9.225, "c": 3.316}, "sites": [["Li", "4g", 0.1699, 0.4466, 0], ["Li", "4g", 0.4911, 0.7981, 0], ["Mn", "2a", 0, 0, 0], ["B", "4g", 0.2311, 0.703, 0], ["O", "4g", 0.0754, 0.6388, 0], ["O", "4g", 0.2493, 0.8518, 0], ["O", "4g", 0.377, 0.6151, 0]], "relaxed_in": "r²SCAN+U (U = 1.7 eV on Mn)", "starting_structure": "a calculated one from the Materials Project"}, "values": {"band_gap_eV": 4.92, "gap_type": "direct", "valence_top_at": "Γ", "conduction_bottom_at": "Γ", "least_direct_gap_eV": 4.92, "sizes_of_the_largest_moments_within_atomic_spheres_μB": {"Mn": 4.32}}, "ground_state": {"method": "r²SCAN+U", "program": "dft", "energy_above_hull_meV_per_atom": 11, "band_gap_eV": 3.92, "magnetic_order": "antiferromagnetic"}, "notes_on_the_results": {"notes": ["The valence bands are as high at the zone-boundary point k = (0, 0.5, 0), to within 0.01 eV."], "on_the_method": {"known_error": "We have no test on such salts of divalent manganese, and in our tests on ten ionic halides without moments, to which it gave 4 to 6 eV, HSE06 was 1.1 to 2.6 eV narrower than the measured band gap."}}, "run_times": {"this_property": ["HSE06 single point with band energies (26 atoms, 24 k-points, bands at 2 k-points, spin-polarised): 44 s on 16 vCPUs (Intel Xeon)."]}}